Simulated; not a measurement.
{"formula": "PdAsO4", "space_group": "C2/c", "property": "Bader charges", "method": {"name": "r²SCAN, with Bader's analysis of the density", "program": "our DFT code", "known_error": "In our tests on over 100 crystals, our DFT code's and VASP's mean charges of an element differed by 0.01 e in the median, and by about 0.3 e at most, in perchlorates, where our DFT code's match a calculation with all the electrons."}, "notes": ["Sites are numbered by element in the order of the structure's list, and are given only where an element's atoms differ by 0.05 e or more.", "A Bader charge is not an oxidation state: in a salt it's usually smaller, and in an alloy it also counts how the atoms share the space.", "Our own script averages the atoms' charges, and gives any maximum of the density on a bond between two like atoms of a non-metal or metalloid to those atoms.", "The remaining notes are on the crystal's structure and ground state.", "r²SCAN can choose the wrong magnetic order, or give one to a crystal that really has none."], "caution": "The crystal's structure or ground state is in some doubt; see the notes after the results.", "structure": {"cell": {"a": 8.072, "b": 5.688, "c": 7.819, "beta": 96.58}, "sites": [["Pd", "4c", 0.25, 0.25, 0], ["As", "4e", 0, 0.0705, 0.25], ["O", "8f", 0.021, 0.2355, 0.0746], ["O", "8f", 0.1755, 0.1034, 0.7837]], "relaxed_in": "r²SCAN", "starting_structure": "a calculated one from the Alexandria database"}, "values": {"mean_charges_e": {"Pd": 1.31, "As": 2.79, "O": -1.02}, "charges_of_unlike_sites_e": {"O1": -1.06, "O2": -0.99}, "mean_basin_volumes_Å3": {"Pd": 17.3, "As": 7.7, "O": 15.8}}, "ground_state": {"method": "r²SCAN", "program": "our DFT code", "energy_above_hull_meV_per_atom": 116, "magnetic_order": "antiferromagnetic"}, "notes_on_the_results": {"notes": ["The remaining notes are on the crystal's structure and ground state.", "Without a U, the gap in r²SCAN of a compound with moments on an open d shell can be several times too narrow."]}, "run_times": {"this_property": ["Our DFT code, r²SCAN single point with Bader charges (24 atoms, 250 k-points, spin-polarised): 1.9 min on 16 vCPUs (Intel Xeon)."]}}